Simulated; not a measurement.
{"formula": "Cr2WO6", "space_group": "P4_2/mnm", "property": "phonon spectrum", "method": {"name": "harmonic phonons by finite displacements in r²SCAN+U", "program": "The DFT code for the forces and phonopy 4.13 for the interpolation, with our own scripts for the force constants and sums", "known_error": "In our tests of r²SCAN on magnetic insulators, mostly with a U, the highest optical frequency at Γ, without any longitudinal shift, was typically 1% from the measured one and at worst 35% (17 crystals), and the entropy, which lacks the spins' part, up to 22% too low (4)."}, "notes": ["The force constants are from frozen waves at 8 distinct wavevectors, on a superlattice that is at least 12 Å across.", "The LO–TO splitting is from Born charges and ε∞ found by perturbation theory with PBEsol+U, on the crystal as relaxed in PBEsol+U, with a U of 2.8 eV on Cr and 6.2 eV on W, so the longitudinal modes and the highest frequency are less sure than the rest.", "The sums over the modes are given whether or not the crystal survives to each temperature, and leave out anharmonicity, thermal expansion and the spins' part.", "An instability between the calculated wavevectors could be missed, as could a weak one to a uniform strain.", "The Debye temperature is that of a Debye spectrum with the same mean frequency, and can lie far from the usual one, which rests on the sound waves.", "The dispersion's lines are in the reciprocal axes of the conventional cell, and run from Γ up to the wave that doubles the primitive cell. A point with * is interpolated, which is least sure for the lowest branches, and can make a real mode imaginary. At ζ = 0 the longitudinal modes have their shift for that direction.", "The values leave out spin–orbit coupling.", "The remaining notes are on the crystal's structure and ground state.", "In our tests on oxides, the gap in r²SCAN with a U missed measured ones by 0.5 eV on average, and was about as often too wide as too narrow.", "r²SCAN+U can choose the wrong magnetic order, or give one to a crystal that really has none."], "values": {"has_imaginary_modes": false, "highest_frequency_cm-1": 861, "optical_frequencies_at_gamma_cm-1": [96, 96, 147, 176, 210, 210, 247, 247, 251, 260, 265, 289, 298, 298, 308, 308, 336, 336, 340, 340, 350, 359, 359, 360, 368, 423, 431, 443, 455, 455, 460, 461, 461, 517, 517, 537, 537, 544, 549, 571, 608, 608, 646, 646, 647, 671, 675, 700, 772, 847, 861], "frequencies_at_zone_boundary_cm-1": {"Z": [70, 70, 73, 73, 140, 140, 184, 184, 203, 203, 231, 231, 264, 264, 313, 313, 324, 324, 324, 324, 327, 327, 336, 336, 360, 360, 370, 370, 435, 435, 455, 455, 459, 459, 494, 494, 517, 517, 557, 557, 568, 568, 582, 582, 637, 637, 654, 654, 672, 672, 774, 774, 854, 854], "M": [102, 102, 103, 103, 134, 134, 194, 194, 201, 201, 266, 266, 276, 276, 284, 284, 296, 296, 297, 297, 360, 360, 363, 363, 365, 365, 365, 365, 407, 407, 445, 445, 462, 462, 486, 486, 515, 515, 528, 528, 539, 539, 540, 540, 615, 615, 653, 653, 727, 727, 762, 762, 848, 848], "A": [104, 104, 110, 110, 163, 163, 165, 165, 241, 241, 256, 256, 257, 257, 279, 279, 291, 291, 303, 303, 314, 314, 360, 360, 368, 368, 404, 404, 409, 409, 455, 455, 462, 462, 486, 486, 504, 504, 528, 528, 542, 542, 574, 574, 576, 576, 661, 661, 726, 726, 763, 763, 847, 847], "R": [112, 112, 143, 143, 163, 163, 188, 188, 219, 219, 237, 237, 250, 250, 282, 282, 303, 303, 330, 330, 332, 332, 334, 334, 358, 358, 394, 394, 421, 421, 458, 458, 470, 470, 485, 485, 486, 486, 535, 535, 572, 572, 606, 606, 645, 645, 652, 652, 720, 720, 746, 746, 846, 846], "X": [119, 119, 143, 143, 150, 150, 188, 188, 202, 202, 230, 230, 268, 268, 284, 284, 306, 306, 328, 328, 347, 347, 354, 354, 361, 361, 382, 382, 430, 430, 448, 448, 458, 458, 481, 481, 484, 484, 540, 540, 569, 569, 599, 599, 650, 650, 656, 656, 717, 717, 746, 746, 850, 850]}, "dispersion_cm-1": {"(ζ, 0, 0)": {"ζ = 0": [0, 0, 0, 96, 96, 147, 176, 210, 210, 247, 251, 260, 262, 265, 289, 298, 298, 308, 316, 336, 336, 340, 340, 350, 359, 360, 368, 405, 423, 431, 443, 455, 455, 460, 461, 476, 517, 517, 537, 544, 545, 549, 571, 608, 646, 646, 647, 671, 675, 700, 772, 775, 847, 861], "ζ = 1/4*": [72, 101, 115, 116, 118, 146, 176, 194, 207, 219, 241, 247, 248, 269, 299, 305, 310, 316, 324, 326, 331, 337, 342, 350, 363, 363, 381, 393, 425, 430, 435, 453, 459, 459, 472, 477, 498, 503, 541, 546, 555, 566, 574, 609, 646, 648, 649, 669, 690, 702, 752, 774, 844, 859], "ζ = 1/2": [119, 119, 143, 143, 150, 150, 188, 188, 202, 202, 230, 230, 268, 268, 284, 284, 306, 306, 328, 328, 347, 347, 354, 354, 361, 361, 382, 382, 430, 430, 448, 448, 458, 458, 481, 481, 484, 484, 540, 540, 569, 569, 599, 599, 650, 650, 656, 656, 717, 717, 746, 746, 850, 850]}, "(ζ, ζ, 0)": {"ζ = 0": [0, 0, 0, 96, 96, 147, 176, 210, 210, 247, 251, 260, 262, 265, 289, 298, 298, 308, 316, 336, 336, 340, 340, 350, 359, 360, 368, 405, 423, 431, 443, 455, 455, 460, 461, 476, 517, 517, 537, 544, 545, 549, 571, 608, 646, 646, 647, 671, 675, 700, 772, 775, 847, 861], "ζ = 1/4": [69, 94, 100, 142, 144, 153, 192, 193, 196, 229, 231, 232, 264, 270, 291, 297, 298, 311, 322, 330, 332, 337, 346, 352, 360, 365, 383, 407, 412, 425, 431, 457, 458, 459, 478, 480, 486, 522, 537, 539, 541, 553, 569, 610, 621, 649, 652, 657, 705, 719, 743, 779, 846, 854], "ζ = 1/2": [102, 102, 103, 103, 134, 134, 194, 194, 201, 201, 266, 266, 276, 276, 284, 284, 296, 296, 297, 297, 360, 360, 363, 363, 365, 365, 365, 365, 407, 407, 445, 445, 462, 462, 486, 486, 515, 515, 528, 528, 539, 539, 540, 540, 615, 615, 653, 653, 727, 727, 762, 762, 848, 848]}, "(0, 0, ζ)": {"ζ = 0": [0, 0, 0, 96, 96, 147, 176, 210, 210, 247, 247, 251, 260, 265, 298, 298, 308, 308, 314, 336, 336, 340, 340, 350, 359, 359, 360, 368, 423, 443, 455, 455, 460, 461, 461, 517, 517, 537, 537, 543, 549, 571, 608, 608, 611, 646, 646, 647, 671, 675, 758, 772, 847, 861], "ζ = 1/4*": [39, 39, 76, 91, 91, 157, 174, 206, 206, 219, 239, 239, 253, 294, 295, 306, 306, 314, 314, 333, 333, 338, 338, 351, 357, 360, 360, 374, 427, 441, 455, 455, 460, 460, 471, 517, 517, 520, 545, 545, 563, 570, 596, 596, 621, 645, 650, 650, 672, 674, 764, 774, 849, 859], "ζ = 1/2": [70, 70, 73, 73, 140, 140, 184, 184, 203, 203, 231, 231, 264, 264, 313, 313, 324, 324, 324, 324, 327, 327, 336, 336, 360, 360, 370, 370, 435, 435, 455, 455, 459, 459, 494, 494, 517, 517, 557, 557, 568, 568, 582, 582, 637, 637, 654, 654, 672, 672, 774, 774, 854, 854]}}, "density_of_states": {"bin_width_cm-1": 50, "percent_of_modes": [0, 2, 7, 5, 8, 7, 14, 8, 5, 12, 6, 6, 4, 5, 4, 3, 3, 1]}, "mean_frequency_cm-1": 416, "mean_frequency_by_element_cm-1": {"Cr": 314, "W": 187, "O": 488}, "debye_temperature_of_the_mean_frequency_K": 797, "widest_gap_cm-1": 62, "branch_groups": [{"branches": 52, "range_cm-1": [0, 782], "kinetic_energy_percent": {"O": 65, "Cr": 23, "W": 12}}, {"branches": 2, "range_cm-1": [844, 861], "kinetic_energy_percent": {"O": 98}}], "zero_point_energy_meV_per_atom": 77.3, "vibrational_free_energy_meV_per_atom": {"50 K": 77, "100 K": 76, "200 K": 70, "298 K": 58, "600 K": -14, "1000 K": -163}, "vibrational_entropy_J_per_K_mol_atoms": {"50 K": 0.5, "100 K": 2.7, "200 K": 9.0, "298 K": 15.2, "600 K": 29.6, "1000 K": 41.6}, "isochoric_heat_capacity_J_per_K_mol_atoms": {"50 K": 1.4, "100 K": 5.4, "200 K": 13.2, "298 K": 17.8, "600 K": 22.7, "1000 K": 24.1}, "isochoric_specific_heat_at_298_K_J_per_g_K": 0.416, "mean_on_site_force_constant_N_per_m": {"Cr": 345, "W": 563, "O": 255}, "rms_displacement_along_one_axis_at_298_K_Å": {"Cr": 0.054, "W": 0.05, "O": 0.068}, "rms_displacement_along_one_axis_at_0_K_Å": {"Cr": 0.035, "W": 0.026, "O": 0.051}, "rms_displacement_by_axis_at_298_K_Å": {"Cr": {"c": 0.05, "perpendicular to c": 0.056}, "W": {"c": 0.047, "perpendicular to c": 0.052}, "O": {"c": 0.062, "perpendicular to c": 0.07}}}, "structure": {"cell": {"a": 4.587, "c": 8.892}, "sites": [["Cr", "4e", 0, 0, 0.3351], ["W", "2a", 0, 0, 0], ["O", "4f", 0.299, 0.299, 0], ["O", "8j", 0.3048, 0.3048, 0.3396]], "relaxed_in": "r²SCAN+U (U = 1 eV on Cr and 3 eV on W)", "starting_structure": "a measured one from the Crystallography Open Database"}, "ground_state": {"method": "r²SCAN+U", "program": "dft", "energy_above_hull_meV_per_atom": 0, "magnetic_order": "antiferromagnetic"}, "notes_on_the_results": {"notes": ["The optical frequencies at Γ are without the shift of the longitudinal modes, which takes none above the highest.", "The zone's boundary is listed only where a wave doubles the cell. The softest mode there has 63% of its kinetic energy on W, 21% on Cr and 16% on O, and moves the atoms mostly perpendicular to c. W moves furthest.", "The forces are those of its calculated antiferromagnetic order at 0 K."]}, "run_times": {"this_property": ["r²SCAN+U single point (18 atoms, 128 k-points, spin-polarised): 37 s on 4 vCPUs (AMD EPYC).", "r²SCAN+U single point, 25 runs (spin-polarised): from 23 s (18 atoms, 128 k-points) to 70 s (36 atoms, 64 k-points) on 16 vCPUs (AMD EPYC), summing to 20 min.", "r²SCAN+U single point, 34 runs (spin-polarised): from 39 s (36 atoms, 64 k-points) to 3.6 min (72 atoms, 32 k-points) on 16 vCPUs, summing to 53 min.", "PBEsol+U single point, 2 runs (18 atoms, spin-polarised): 16 s (75 k-points) and 21 s (192 k-points) on 4 vCPUs (AMD EPYC).", "PBEsol+U relaxation (18 atoms, 75 k-points, spin-polarised, 5 steps): 20 s on 4 vCPUs (AMD EPYC).", "PBEsol+U single point with band energies (18 atoms, 192 k-points, bands at 59 k-points, spin-polarised): 18 s on 16 vCPUs (AMD EPYC).", "PBEsol+U single point with band energies (18 atoms, 192 k-points, bands at 27 k-points, spin-polarised): 55 s on 4 vCPUs (AMD EPYC).", "PBEsol+U DFPT permittivity and Born charges with their ground state (18 atoms, 72 k-points, 576-point k-mesh for the field's response in a reduced basis, spin-polarised): 5.7 min on 16 vCPUs (AMD EPYC).", "phonopy, phonon spectrum and thermal properties from given force constants (18 atoms): 3 s on 4 vCPUs (AMD EPYC).", "phonopy, phonon density of states from given force constants (18 atoms): 2 s on 4 vCPUs (AMD EPYC).", "phonopy, phonon dispersion from given force constants (18 atoms): 2 s on 4 vCPUs (AMD EPYC).", "Together these used 21 vCPU-hours."]}}